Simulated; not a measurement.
{"formula": "YNb2Al4", "space_group": "I4/mmm", "property": "surface energy and work function", "of": {"face": "(1 0 1)", "termination": "half a plane of Y, with Nb at 1.07 Å beneath it as cut"}, "method": {"name": "r²SCAN on a slab", "program": "dft", "known_error": "In our r²SCAN tests, work functions were 0.2 eV too low on average and up to 0.7 (37 faces of 16 crystals), and five elements' mean surface energies within 21% of measurement; compounds' are untested."}, "notes": ["The surface stress is rough: in our test on one face of a metal, it went from 0.8 to 1.9 N/m with the mesh and the thickness.", "The cut leaves half of one plane on each side, and a face that ends in a whole plane can have very different values.", "The cut breaks 19.8 Y–Al (2.98 to 3.32 Å), 13.2 Nb–Al (2.85 Å), 6.6 Al–Al (2.95 Å) and 3.3 Nb–Nb (2.74 Å) bonds per nm², for the two new faces together.", "The slab is bare and stoichiometric. A learned potential (PET-OMat) chose its cut and starting positions, from which r²SCAN relaxed it. A reconstruction may have been missed, and no other thickness was tried."], "values": {"surface_energy_J_per_m2": 1.87, "work_function_eV": 3.23, "tensile_surface_stress_averaged_over_directions_N_per_m": 1.0, "outer_atoms_move_out_from_slab_middle_A": {"Y": -0.27}}, "structure": {"cell": {"a": 6.885, "c": 5.473}, "sites": [["Y", "2a", 0, 0, 0], ["Nb", "4d", 0, 0.5, 0.25], ["Al", "8h", 0.3061, 0.3061, 0]], "relaxed_in": "r²SCAN", "starting_structure": "a calculated one, made by putting other elements into a structure from the Materials Project or the Crystallography Open Database and relaxing it with the learned potential PET-OMat", "slab": {"atoms": 56, "thickness_A": 17.1, "surface_cell": {"a": 5.59, "b": 11.17, "gamma": 103.9}}}, "ground_state": {"method": "r²SCAN", "program": "dft", "energy_above_hull_meV_per_atom": 0, "magnetic_order": "none"}, "notes_on_the_results": {"notes": ["Another cut of this face gives 1.85 J/m²."]}, "run_times": {"this_property": ["The learned potential PET-OMat, first guess at the structure, which DFT may not use (7 atoms): 13 s on 4 vCPUs (AMD EPYC).", "The learned potential PET-OMat, screening and relaxations of candidate slabs, 3 runs (at most 112 atoms): from 37 s (1 face) to 2.9 min (12 faces) on 16 vCPUs, summing to 4.2 min.", "r²SCAN relaxation in a fixed cell (21 atoms, 49 k-points, cell with vacuum, 4 steps): 52 s on 4 vCPUs (Intel Xeon 6975P-C).", "r²SCAN relaxation in a fixed cell, 3 runs (cell with vacuum): from 18 s (28 atoms, 42 k-points, 4 steps) to 67 s (56 atoms, 28 k-points, 6 steps) on 16 vCPUs, summing to 2.1 min.", "r²SCAN single point, 4 runs: from 25 s (7 atoms, 1,600 k-points) to 37 s (21 atoms, 100 k-points, cell with vacuum) on 4 vCPUs, summing to 2.1 min.", "r²SCAN single point, 4 runs: from 25 s (14 atoms, 800 k-points) to 1.7 min (56 atoms, 50 k-points, cell with vacuum) on 16 vCPUs, summing to 3.8 min.", "Together these used 2.9 vCPU-hours.", "These runs were for 4 cuts of its faces together."]}}